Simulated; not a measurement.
{"formula": "Ba5Sr2", "space_group": "C2/m", "property": "relaxed structure and formation energy", "method": {"name": "r²SCAN", "program": "dft", "known_error": "On alloys and other crystals with few anions or none in our tests, it missed measured formation enthalpies by 0.05 eV per atom and volumes by 1.5% on average. Its competing phases and elements may have used any of our builds. Put on one zero, their energies agreed within 0.13 meV per atom in nine of ten, but about one magnetic run in fifty ended in another state."}, "notes": ["The states at the Fermi level are averaged over about 0.1 eV.", "A label such as Ba1 counts that element's sites, in the structure's order."], "caution": "Some of these results are doubtful; see the notes after them.", "structure": {"cell": {"a": 15.287, "b": 7.196, "c": 8.087, "beta": 81.8}, "sites": [["Ba", "2a", 0, 0, 0], ["Ba", "4i", 0.1439, 0, 0.4309], ["Ba", "4i", 0.2889, 0, 0.8581], ["Sr", "4i", 0.4295, 0, 0.2887]], "relaxed_in": "r²SCAN", "before_relaxation": {"source": "a calculated one from the Alexandria database", "space_group": "C2/m", "cell": {"a": 14.021, "b": 6.3, "c": 9.798, "beta": 97.56}, "sites": [["Ba", "2a", 0, 0, 0], ["Ba", "4i", 0.1419, 0, 0.4287], ["Ba", "4i", 0.2861, 0, 0.8569], ["Sr", "4i", 0.4283, 0, 0.2873]]}}, "values": {"formation_energy_eV_per_atom": null, "cohesive_energy_eV_per_atom": 2.0, "band_gap_eV": 0.0, "states_at_fermi_level_per_eV_per_atom": 0.92, "unenhanced_sommerfeld_coefficient_mJ_per_K2_per_mol_of_atoms": 2.16, "density_g_per_cm3": 3.25, "volume_Å3_per_atom": 62.89, "magnetic_order": "antiferromagnetic", "kind_of_order_is_decided_in_this_method": true, "net_moment_μB_per_formula_unit": 0.0, "dimensions_of_bonding": 3, "is_polar": false, "nearest_neighbours_Å": {"Sr–Sr": 4.29, "Ba–Sr": 4.3}, "neighbours": {"Ba1": "4 Sr at 4.34 Å and 10 Ba at 4.38 to 5.07 Å", "Ba2": "3 Sr (2 at 4.32 and 1 at 4.35 Å) and 9 Ba at 4.33 to 5.07 Å", "Ba3": "3 Sr (1 at 4.30, 1 at 4.34 and 1 at 4.80 Å) and 9 Ba at 4.33 to 5.07 Å", "Sr": "1 Sr at 4.29 Å and 8 Ba at 4.30 to 4.80 Å"}, "energy_above_hull_meV_per_atom": null}, "notes_on_the_results": {"notes": ["A learned potential took the first steps in at least one of the crystal's relaxations, and DFT finished the one that gave this structure. No distortion of lower symmetry was looked for, except any that an order of spins or orbitals brings, so the crystal may be unstable against one.", "The energy above the hull has no value, since the competing phases weren't searched for spins that no one atom holds, which could lower them too. Nor were the elements, so the formation energy, which such spins could change by much of its size, has no value either.", "The crystal's relaxation moved far from the starting structure.", "The spin density's absolute value adds up to 4.40 μB per formula unit, and the moments within atomic spheres, without their signs, to 0.06. Before it's relaxed, this state lies 37 meV per atom below the one without spin. Another pattern of the spins is too close in energy to rank, so the pattern is in doubt, and with it the bands near the Fermi level. DFT often gives a metal weak moments that the real one lacks, so this one's may not be real.", "The lowest ferrimagnetic state lies 13.0 meV per atom above this one, with the full k-points and before either is relaxed."]}, "run_times": {"relaxation_and_ground_state": ["The learned potential PET-MAD, first guess at the structure, which DFT may not use (7 atoms): 13 s on 4 vCPUs (AMD EPYC).", "r²SCAN single point, 4 runs (7 atoms): from 14 s (100 k-points, light settings) to 38 s (30 k-points, spin-polarised) on 4 vCPUs, summing to 1.7 min.", "r²SCAN single point, 7 runs (spin-polarised, light settings): from 17 s to 38 s (both of those: 7 atoms, 90 k-points) on 16 vCPUs (AMD EPYC), summing to 2.8 min.", "r²SCAN relaxation, 8 runs (7 atoms): from 23 s (240 k-points, 6 steps) to 3.6 min (100 k-points, spin-polarised, 13 steps) on 16 vCPUs, summing to 12 min.", "r²SCAN single point, 25 runs: from 8 s (7 atoms, 48 k-points, light settings) to 9.8 min (7 atoms, 288 k-points, spin-polarised) on 4 vCPUs (Intel Xeon), summing to 75 min.", "r²SCAN single point, 2 runs (14 atoms, 144 k-points, spin-polarised): 3.3 to 10 min each on 16 vCPUs (Intel Xeon).", "r²SCAN single point (14 atoms, 144 k-points, spin-polarised): 75 min on 4 vCPUs (Intel Xeon).", "r²SCAN single point (14 atoms, 144 k-points, spin-polarised): 12 min on 16 vCPUs (Intel Xeon).", "r²SCAN relaxation (14 atoms, 48 k-points, spin-polarised, 6 steps): 6.2 min on 4 vCPUs (Intel Xeon).", "r²SCAN relaxation (14 atoms, 144 k-points, spin-polarised, 2 steps): 2.4 min on 16 vCPUs (Intel Xeon).", "r²SCAN single point with band energies (14 atoms, 144 k-points, bands at 102 k-points, spin-polarised): 7.4 min on 16 vCPUs (Intel Xeon).", "Together these used 24 vCPU-hours."]}}